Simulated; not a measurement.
{"formula": "P4O10", "space_group": "R3c", "property": "relaxed structure and ground state", "method": {"name": "LAK", "program": "VASP 6.6.1", "in_general": "The crystal is relaxed with density functional theory in VASP, a plane-wave PAW code, using LAK, a meta-GGA functional, with spin. DFT starts from a learned potential's guess (PET-MAD or PET-OMat) where that lies near the starting structure, and from the starting structure too where the guess goes far. A few collinear magnetic orders are tried wherever a moment survives, and the relaxation keeps the starting symmetry unless such an order lowers it. All this is at 0 K, for perfectly ordered crystals, without zero-point energy, spin–orbit coupling, a Hubbard U or long-range dispersion forces. VASP gives the energies, forces and stresses, and our own optimiser moves the atoms and the cell, with the stress corrected for the finite cutoff."}, "notes": ["Its formula, as written here, counts as 2 formula units."], "structure": {"cell": {"a": 9.941, "c": 13.363}, "sites": [["P", "6a", 0, 0, 0], ["P", "18b", 0.0061, 0.1659, 0.1718], ["O", "6a", 0, 0, 0.3926], ["O", "18b", 0.0077, 0.1485, 0.0527], ["O", "18b", 0.0112, 0.3046, 0.2077], ["O", "18b", 0.1476, 0.0056, 0.7047]], "relaxed_in": "LAK", "starting_structure": "a measured one from the Crystallography Open Database", "before_relaxation": {"space_group": "R3c", "cell": {"a": 10.229, "c": 13.526}, "sites": [["P", "6a", 0, 0, 0], ["P", "18b", 0.0152, 0.1641, 0.1688], ["O", "6a", 0, 0, 0.3883], ["O", "18b", 0.0169, 0.1468, 0.0515], ["O", "18b", 0.0275, 0.2974, 0.207], ["O", "18b", 0.1417, 0.0169, 0.7004]]}}, "values": {"volume_Å3_per_atom": 13.62, "density_g_per_cm3": 2.47, "formation_energy_eV_per_atom": -2.061, "band_gap_eV": 6.51, "least_direct_gap_eV": 6.54, "magnetic_order": "none"}, "measured": ["Measured at an unlisted temperature: a = 10.229 Å and c = 13.526 Å (Cruickshank, Acta Crystallographica 17, 677, 1964; COD 2310555). The relaxed volume is 6.7% smaller. In the measured cell, the relaxed fractional coordinates put every atom within 0.22 Å of its measured place."], "notes_on_the_results": {"notes": ["Relaxed P₄O₁₀ (its formula unit is taken as P₂O₅): space group R3c, 28 atoms in the primitive cell, 13.62 Å³ per atom, 2.47 g/cm³", "Neighbours: P1 has 4 O (1 at 1.44 and 3 at 1.60 Å). P2 has 4 O (1 at 1.44 and 3 at 1.60 Å). O1 has 1 P at 1.44 Å. O2 has 2 P at 1.60 Å (122° apart). O3 has 1 P at 1.44 Å. O4 has 2 P at 1.60 Å (123° apart).", "The strongest bonds, judged by their lengths, form separate P₄O₁₀ groups, and the shortest contact between those is O–O at 2.89 Å.", "DFT ends in this structure both from the starting structure and from a learned potential's guess.", "Formation energy: −2.061 eV per atom, from black P (space group Cmce; measured enthalpies usually start from red P or else from white P, which lies higher) and O₂ molecules.", "Magnetism: no moments survive from a start with parallel spins.", "Band gap (LAK): 6.51 eV, indirect, from a point near k = (0.13, 0.47, 0.24) to Γ. The least direct gap is 6.54 eV, at Γ. Here k is in the reciprocal axes of the conventional cell."]}, "run_times": {"this_calculation": ["VASP, LAK single point, 2 runs (28 atoms, 3×3×3 k-mesh, spin-polarised, light settings): 5.9 to 6.0 min each on 4 vCPUs (Intel Xeon).", "The learned potential PET-OMat, finite-difference Hessian to precondition DFT's relaxation, 3 runs (28 atoms): 9 s each on 4 vCPUs (Intel Xeon), summing to 27 s.", "VASP, LAK relaxation, 3 runs (28 atoms): from 8.7 min (54 k-points, 3 steps) to 13 min (3×3×3 k-mesh, 10 steps) on 16 vCPUs, summing to 34 min.", "VASP, LAK single point with band energies (28 atoms, 32 k-points, bands at 61 k-points): 9.4 min on 16 vCPUs (AMD EPYC).", "Together these used 12 vCPU-hours."]}}